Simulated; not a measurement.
{"formula": "TiMnIrSi", "space_group": "F-43m", "property": "phonon spectrum", "method": {"name": "harmonic phonons by finite displacements in r²SCAN", "program": "The DFT code for the forces and phonopy 4.13 for the interpolation, with our own scripts for the force constants and sums", "known_error": "In our tests of r²SCAN on insulators without moments, the highest optical frequency at Γ, without any longitudinal shift, was typically 1.3% from the measured one (91 crystals) and the entropy at 298 K 1.2% (62), with nine in ten within about 6 and 4%, but one soft polar mode was 30% too low."}, "notes": ["The force constants are from frozen waves at 8 distinct wavevectors, on a superlattice that is at least 16 Å across.", "The LO–TO splitting is from Born charges and ε∞ found by perturbation theory with r²SCAN.", "The optical frequencies at Γ are without the shift of the longitudinal modes.", "The sums over the modes are given whether or not the crystal survives to each temperature, and leave out anharmonicity and thermal expansion.", "An instability between the calculated wavevectors could be missed, as could a weak one to a uniform strain.", "The Debye temperature is that of a Debye spectrum with the same mean frequency, and can lie far from the usual one, which rests on the sound waves.", "The dispersion's lines are in the reciprocal axes of the conventional cell, and run from Γ up to the wave that doubles the primitive cell. A point with * is interpolated, which is least sure for the lowest branches, and can make a real mode imaginary. At ζ = 0 the longitudinal modes have their shift for that direction.", "The values leave out spin–orbit coupling.", "The remaining notes are on the crystal's structure and ground state.", "In an intermetallic compound, boride, carbide or silicide of a transition metal, the gap in r²SCAN can be too wide as well as too narrow."], "structure": {"cell": {"a": 5.88}, "sites": [["Ti", "4a", 0, 0, 0], ["Mn", "4c", 0.25, 0.25, 0.25], ["Ir", "4d", 0.75, 0.75, 0.75], ["Si", "4b", 0.5, 0.5, 0.5]], "relaxed_in": "r²SCAN", "starting_structure": "a calculated one from the Open Quantum Materials Database"}, "values": {"has_imaginary_modes": false, "highest_frequency_cm-1": 437, "optical_frequencies_at_gamma_cm-1": [249, 249, 249, 287, 287, 287, 314, 314, 314], "highest_longitudinal_frequency_at_gamma_cm-1": 404, "frequencies_at_zone_boundary_cm-1": {"L": [123, 123, 163, 233, 233, 276, 297, 297, 305, 305, 328, 362], "X": [128, 128, 146, 228, 228, 234, 270, 270, 280, 336, 336, 437]}, "dispersion_cm-1": {"(ζ, 0, 0)": {"ζ = 0": [0, 0, 0, 249, 249, 256, 287, 287, 312, 314, 314, 404], "ζ = 1/4*": [49, 49, 88, 243, 243, 255, 283, 283, 304, 318, 318, 411], "ζ = 1/2": [91, 91, 146, 235, 235, 256, 277, 277, 282, 327, 327, 427], "ζ = 3/4*": [118, 118, 155, 229, 229, 249, 270, 274, 274, 334, 334, 436], "ζ = 1": [128, 128, 146, 228, 228, 234, 270, 270, 280, 336, 336, 437]}, "(ζ, ζ, 0)": {"ζ = 0": [0, 0, 0, 249, 249, 256, 287, 287, 312, 314, 314, 404], "ζ = 1/4*": [68, 71, 115, 239, 248, 249, 279, 291, 310, 310, 321, 403], "ζ = 1/2": [117, 117, 156, 229, 240, 263, 269, 293, 298, 307, 348, 384], "ζ = 3/4*": [131, 140, 142, 231, 231, 251, 266, 277, 288, 327, 351, 406], "ζ = 1": [128, 128, 146, 228, 228, 234, 270, 270, 280, 336, 336, 437]}, "(ζ, ζ, ζ)": {"ζ = 0": [0, 0, 0, 249, 249, 256, 287, 287, 312, 314, 314, 404], "ζ = 1/8*": [45, 45, 76, 248, 248, 251, 286, 286, 313, 314, 314, 402], "ζ = 1/4": [83, 83, 133, 243, 243, 249, 287, 287, 313, 313, 315, 394], "ζ = 3/8*": [111, 111, 158, 236, 236, 264, 291, 291, 309, 309, 322, 376], "ζ = 1/2": [123, 123, 163, 233, 233, 276, 297, 297, 305, 305, 328, 362]}}, "density_of_states": {"bin_width_cm-1": 25, "percent_of_modes": [0, 0, 1, 2, 7, 10, 5, 0, 0, 18, 15, 14, 11, 6, 3, 4, 3, 1]}, "mean_frequency_cm-1": 251, "mean_frequency_by_element_cm-1": {"Ti": 293, "Mn": 254, "Ir": 148, "Si": 309}, "debye_temperature_of_the_mean_frequency_K": 482, "widest_gap_cm-1": 65, "branch_groups": [{"branches": 3, "range_cm-1": [0, 163], "kinetic_energy_percent": {"Ir": 86}}, {"branches": 9, "range_cm-1": [228, 437], "kinetic_energy_percent": {"Si": 33, "Mn": 32, "Ti": 31}}], "zero_point_energy_meV_per_atom": 46.7, "vibrational_free_energy_meV_per_atom": {"50 K": 47, "100 K": 45, "200 K": 34, "298 K": 14, "600 K": -88, "1000 K": -281}, "vibrational_entropy_J_per_K_mol_atoms": {"50 K": 1.0, "100 K": 5.2, "200 K": 15.4, "298 K": 23.6, "600 K": 39.9, "1000 K": 52.3}, "isochoric_heat_capacity_J_per_K_mol_atoms": {"50 K": 2.8, "100 K": 10.1, "200 K": 18.9, "298 K": 21.9, "600 K": 24.1, "1000 K": 24.6}, "isochoric_specific_heat_at_298_K_J_per_g_K": 0.271, "mean_on_site_force_constant_N_per_m": {"Ti": 255, "Mn": 217, "Ir": 284, "Si": 163}, "rms_displacement_along_one_axis_at_298_K_Å": {"Ti": 0.054, "Mn": 0.054, "Ir": 0.05, "Si": 0.063}, "rms_displacement_along_one_axis_at_0_K_Å": {"Ti": 0.036, "Mn": 0.036, "Ir": 0.026, "Si": 0.045}}, "ground_state": {"method": "r²SCAN", "program": "dft", "energy_above_hull_meV_per_atom": 80, "magnetic_order": "none"}, "notes_on_the_results": {"notes": ["The zone's boundary is listed only where a wave doubles the cell. The softest mode there has 86% of its kinetic energy on Ir, and moves the atoms mostly across the wavevector. Ir moves furthest."]}, "run_times": {"this_property": ["r²SCAN single point, 5 runs (4 atoms, 1,024 k-points): 8 to 32 s each on 4 vCPUs (AMD EPYC), summing to 2.1 min.", "r²SCAN single point, 27 runs: from 15 s (8 atoms, 512 k-points) to 50 s (16 atoms, 256 k-points) on 16 vCPUs, summing to 12 min.", "r²SCAN DFPT permittivity and Born charges with their ground state (4 atoms, 9×9×9 k-mesh, further k-points of its own for the field's response): 15 s on 4 vCPUs (AMD EPYC).", "phonopy, phonon spectrum and thermal properties from given force constants (4 atoms): 2 s on 4 vCPUs (AMD EPYC).", "phonopy, phonon density of states from given force constants (4 atoms): 2 s on 4 vCPUs (AMD EPYC).", "phonopy, phonon dispersion from given force constants (4 atoms): 1 s on 4 vCPUs (AMD EPYC).", "Together these used 3.4 vCPU-hours."]}}